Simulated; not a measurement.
{"formula": "Ca2SiO4", "space_group": "Pnma", "property": "orbital make-up of the electronic states", "method": {"name": "r²SCAN, with Löwdin's projections of the states", "program": "our DFT code", "known_error": "In our tests on 61 crystals, our DFT code and VASP agreed within 0.05 eV on a centre and 1 point on a share nine times in ten, but another choice of orbitals often changes a share by 10 to 60% of itself, and typically moves a centre by 0.1 eV, or by 0.3 for an early metal's d and 0.7 for a metal's p."}, "notes": ["Our DFT code projects the states on free atoms' orbitals, made orthogonal by Löwdin's method, and our own script averages over energy, so counts and shares are approximate.", "A shell's centre is the mean energy of the middle 80% of its filled states, over all its element's atoms, and its marks are the means around their 10% and 90% points. Its count includes its share of the bonds, so a formally empty shell has one too.", "What a shell has below the lowest energy that is counted, as in the 2s bands of N, O and F, is left out, so its count can be short.", "Energies are from the valence-band top, and states are counted down to −12 eV. A shell may have gaps between its marks, so its centre is a mean and needn't be a level. Weight in a distant band can pull a mark far out, and the centre too.", "The shares of the highest filled and the lowest empty state are means over any states that are degenerate with them. Those within 0.3 eV can differ, since a flatter band nearby can outweigh that state.", "The empty d shell of Ca is projected on for the shares, and not for the counts.", "The d shell of Ca is wide enough to take in part of the neighbours' states, so its weight in the filled states can be too high.", "The remaining notes are on the crystal's structure and ground state.", "The gap in r²SCAN is typically 20 to 30% too narrow, by our tests."], "caution": "Some of these results are doubtful; see the notes after them.", "values": {"filled_shells": {"Si 3p": {"electrons_per_atom": 0.9, "centre_eV": -3.36, "lower_mark_eV": -3.8, "upper_mark_eV": -2.3}, "O 2p": {"electrons_per_atom": 5.3, "centre_eV": -1.79, "lower_mark_eV": -4.1, "upper_mark_eV": -0.4}}, "shares_within_0.3_eV_of_the_valence_band_top_percent": {"O 2p": 95, "Ca 3d": 3, "the rest": 2}, "shares_within_0.3_eV_of_the_conduction_band_bottom_percent": {"Ca 3d": 32, "O 2p": 4, "Si 3p": 1, "the rest": 63}, "shares_of_the_highest_filled_state_percent": {"O 2p": 97, "Ca 3d": 2, "the rest": 1}, "shares_of_the_lowest_empty_state_percent": {"Ca 3d": 29, "O 2p": 2, "Si 3p": 1, "the rest": 68}}, "structure": {"cell": {"a": 11.208, "b": 6.747, "c": 5.075}, "sites": [["Ca", "4a", 0, 0, 0], ["Ca", "4c", 0.2193, 0.25, 0.4904], ["Si", "4c", 0.4036, 0.25, 0.9272], ["O", "4c", 0.0391, 0.25, 0.7027], ["O", "4c", 0.4073, 0.25, 0.2475], ["O", "8d", 0.1623, 0.5555, 0.297]], "relaxed_in": "r²SCAN", "starting_structure": "a measured one from the Crystallography Open Database"}, "ground_state": {"method": "r²SCAN", "program": "our DFT code", "energy_above_hull_meV_per_atom": 0, "magnetic_order": "none"}, "notes_on_the_results": {"notes": ["The rest of the states lies in shells that aren't named, such as most elements' outer s, or in no orbital, as between the atoms. At the conduction-band bottom it is so large that the named shells are a poor description. Most metals' empty p shells aren't projected on, so their neighbours' counts and shares take in part of that weight."]}, "run_times": {"this_property": ["Our DFT code, r²SCAN single point with density of states, 2 runs (28 atoms, 60 k-points, 495-point k-mesh for the density of states): 27 to 38 s each on 16 vCPUs.", "Of these, the runs added for the analysis of the shells used 7.2 vCPU-minutes.", "Of these, the runs added for the analysis of the band edges used 10 vCPU-minutes."]}}